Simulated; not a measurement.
{"formula": "Cu2NiSe2", "space_group": "Ibam", "property": "Bader charges", "method": {"name": "r²SCAN, with Bader's analysis of the density", "program": "our DFT code", "known_error": "In our tests on over 100 crystals, our DFT code's and VASP's mean charges of an element differed by 0.01 e in the median, and by about 0.3 e at most, in perchlorates, where our DFT code's match a calculation with all the electrons."}, "notes": ["A Bader charge is not an oxidation state: in a salt it's usually smaller, and in an alloy it also counts how the atoms share the space.", "Our own script averages the atoms' charges, and gives any maximum of the density on a bond between two like atoms of a non-metal or metalloid to those atoms.", "Electrons between the atoms, as in an electride, count as an atom's unless the density has a maximum there.", "The remaining notes are on the crystal's structure and ground state.", "r²SCAN can give a metal moments that are too large, or that the real one lacks, and can choose the wrong order."], "structure": {"cell": {"a": 5.833, "b": 10.22, "c": 5.148}, "sites": [["Cu", "8j", 0.1681, 0.3833, 0], ["Ni", "4a", 0, 0, 0.25], ["Se", "8j", 0.2518, 0.1382, 0]], "relaxed_in": "r²SCAN", "starting_structure": "a calculated one from the Alexandria database"}, "values": {"mean_charges_e": {"Cu": 0.45, "Ni": 0.26, "Se": -0.58}, "mean_basin_volumes_Å3": {"Cu": 12.1, "Ni": 11.0, "Se": 20.8}}, "ground_state": {"method": "r²SCAN", "program": "our DFT code", "energy_above_hull_meV_per_atom": 86, "magnetic_order": "antiferromagnetic"}, "run_times": {"this_property": ["Our DFT code, r²SCAN single point with Bader charges (20 atoms, 300 k-points, spin-polarised): 4.0 min on 16 vCPUs (Intel Xeon)."]}}